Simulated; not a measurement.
{"formula": "WO3", "space_group": "P2_1/c", "property": "point defect", "of": {"defect": "Y on W's site"}, "method": {"name": "HSE06 supercell at one k-point, with the atoms relaxed from where r²SCAN left them after a search in PBEsol, and corrected for its size, with r²SCAN's changes of energy in a larger supercell of 160 atoms", "program": "VASP 6.6.1, with our DFT code for the band gap and the permittivities, and pydefect 0.10.1 for the correction", "known_error": "This sort of defect wasn't checked systematically, but donors' levels deeper than 0.1 eV were 0.3 eV from measured ones on average, and anion vacancies' 0.5 eV; those tests had no larger supercell and no relaxation in the hybrid. This method failed a later check on impurities of many sorts, though it would have passed without the cases in Ge. It missed 11 of 52 measured levels, and we allowed at most a fifth. With each missed one put at a band edge, it was off by 17% of the gap on average, and a guess of mid-gap by 24%. That leaves out 54 more, which it hadn't settled or hadn't been run for. Of the 33 in hosts other than Ge it missed 2, and was off by 9%, against that guess's 24%."}, "notes": ["Charges from +3 to −3 were calculated, in a supercell of 64 atoms whose images lie 10.4 Å apart. There, at one mean-value k-point, away from Γ, VASP relaxed 82 defect structures with PBEsol, and then, with r²SCAN, the best at each charge that the defect held. A relaxation stops, often at its first step in the second functional, once it is predicted to gain under 4 meV more in the first or 8 meV in the second, and that gain is counted. One that runs out of steps may have up to 50 meV left. The size correction (after Kumagai and Oba) uses a static permittivity of 10 to 60 by axis.", "The remaining notes are on the crystal's structure and ground state.", "The gap in r²SCAN is typically 20 to 30% too narrow, by our tests."], "caution": "Some of these results are doubtful; see the notes after them.", "structure": {"cell": {"a": 5.285, "b": 5.193, "c": 7.742, "beta": 91.37}, "sites": [["W", "4e", 0.2458, 0.2351, 0.2139], ["O", "4e", 0.0395, 0.5372, 0.2827], ["O", "4e", 0.2482, 0.1849, 0.4941], ["O", "4e", 0.4687, 0.5315, 0.7173]], "relaxed_in": "r²SCAN", "starting_structure": "a calculated one from the Materials Project"}, "values": {"host_band_gap_eV": 3.07, "stable_charges": null, "transition_levels": [{"charges": "+2/+1", "above_valence_band_eV": 0.74, "below_conduction_band_eV": 2.32}, {"charges": "+1/0", "above_valence_band_eV": 0.88, "below_conduction_band_eV": 2.19}, {"charges": "0/-3", "above_valence_band_eV": null, "below_conduction_band_eV": null}]}, "ground_state": {"method": "r²SCAN", "program": "our DFT code", "energy_above_hull_meV_per_atom": 0, "magnetic_order": "none"}, "notes_on_the_results": {"notes": ["VASP then relaxed the perfect cell and seven of the defect's structures in HSE06, on the same lattice. The perfect cell's atoms moved by up to 0.06 Å, which gained 0.15 eV, and the defect's structures were given the same moves beforehand. The valence-band top is the perfect cell's highest level, moved by r²SCAN's step from its k-point to the true top. The gap of 3.07 eV is HSE06's by our DFT code on r²SCAN's structure, less the 0.02 eV by which relaxing narrowed it at the cell's k-point. These values leave out spin–orbit coupling, which narrows the ground state's gap by 0.02 eV.", "The study in r²SCAN has these doubts. The closed shell at a charge of −1 came out unstable beside a stable open one, from whose structure it wasn't started. So a lower form or spin of it may have been missed, and its energy and levels aren't settled. The hybrid started only from its structures, so a level beside a charge of −1 isn't settled here either.", "With r²SCAN, VASP also relaxed the states that are stable or nearly so in a larger supercell, of 160 atoms whose images lie 13.9 Å apart, and corrected them likewise. That changed their energies by +0.67 eV at +2, +0.44 eV at +1, +0.17 eV at 0, +0.22 eV at −1, +0.01 eV at −2 and +0.02 eV at −3. HSE06 wasn't run in that cell, and its energies at those charges are given the same changes. A still larger cell might move a level by up to as much again, either way.", "As the Fermi level rises through the gap, the defect's charge seems to go from +2 to +1, then 0, then −3. (+2/+1) lies 0.74 eV above the valence-band top and 2.32 eV below the conduction-band bottom. (+1/0) lies 0.88 eV above the valence-band top and 2.19 eV below the conduction-band bottom. (0/−3) isn't settled, and came out 1.50 eV above the valence-band top and 1.57 eV below the conduction-band bottom. It takes more than one electron at once (negative U), and there the charge −1 lies 0.96 eV higher and −2 lies 0.54 eV higher.", "Counting from the valence-band top, the study from r²SCAN's energies, in HSE06's gap of 3.09 eV on r²SCAN's structure, has (+2/+1) at 0.81 eV; (+1/0) at 0.86 eV; (0/−3) at 1.43 eV. Not all of that study's levels are settled.", "At a charge of −3, it has 6 O at 2.12 to 2.33 Å, where W had 6 O at 1.74 to 2.18 Å. At a charge of 0, with one unpaired electron and 93% of the atoms' spin on two O, it has 6 O at 2.12 to 2.27 Å, where W had 6 O at 1.74 to 2.18 Å, and lies 0.4 Å off the site, and one O atom has moved 1.7 Å off its site, and two O have formed a bond of 1.33 Å. At a charge of +1, it has 6 O at 2.15 to 2.59 Å, where W had 6 O at 1.74 to 2.18 Å, and lies 0.3 Å off the site, and one O atom has moved 2.5 Å off its site, and two O have formed a bond of 1.41 Å. At a charge of +2, with one unpaired electron and 75% of the atoms' spin on two O, it has 5 O at 2.10 to 2.40 Å, where W had 6 O at 1.74 to 2.18 Å (of which 1 O is now 2.83 Å away), and lies 0.4 Å off the site, and one O atom has moved 2.6 Å off its site, and two O have formed a bond of 1.32 Å.", "At a charge of +3 the run of a structure that isn't among the stable ones in r²SCAN didn't finish soundly, and is left out.", "The defect's own relaxation in HSE06 gained 0.25 eV at +2, 0.21 eV at +1, 0.04 eV at 0, 0.05 eV at −1, 0.08 eV at −2 and 0.03 eV at −3.", "At a charge of +1 the defect can capture an electron from the conduction-band bottom, which frees 2.19 eV. Its luminescence isn't settled, since with the atoms held the charge of 0 didn't stay on the defect, so these numbers are only for information. The atoms then move, by 9.7 amu^½ Å in mass-weighted distance, and give 2.24 eV to phonons, which is more than that, so it gives off no light. Of that relaxation, 0.15 eV is the correction for the cell's size, mostly for the ions' polarisation beyond it. The motion and its forces are only those within the cell. By the forces that set off that motion, the phonons' mean energy is 18 meV, and so the Huang–Rhys factor is 125. The two states' parabolas cross 0.00 eV up, which is the classical barrier to capture without light. Any error in HSE06's gap passes into these energies.", "At a charge of +3 and −1 at least one starting structure didn't settle, or rearranged the whole cell, and is left out.", "This Y has no valence electron left to give once the defect's charge is −3, so at +1 the further holes are on the host's atoms. At a charge of +2 the larger supercell changed the energy by far more than is usual, so the two cells may have relaxed to different structures, and the energies and levels there are less sure. Only the nearest neighbours are listed, so longer bonds may be left out.", "The charge +1 is stable by only 0.07 eV, which is within this method's error, so it may not be stable at all. In such a compound of W, HSE06's gap may be too wide as well as too narrow, and the levels' depths err with it.", "This defect has no settled list of stable charges in r²SCAN, HSE06 or DD-RSH-CAM, so the functionals aren't compared on those, or on whether it has donor or acceptor levels. Of the levels that can be compared, (+2/+1) differs most: r²SCAN and HSE06 put it 26% and 24% of the way up their gaps, and differ by 2% of the gap. Levels that aren't settled in r²SCAN, HSE06 or DD-RSH-CAM are left out of this comparison, and the functionals may differ more on those. These results aren't independent: each hybrid starts from r²SCAN's structures and spins and tries no other charge, and r²SCAN takes HSE06's band edges."]}, "run_times": {"this_property": ["Our DFT code, r²SCAN single point (16 atoms, 48 k-points): 5 s on 4 vCPUs (AMD EPYC).", "Our DFT code, HSE06 single point with band energies (16 atoms, 48 k-points, bands at 4 k-points): 72 s on 16 vCPUs (Intel Xeon).", "Our DFT code, r²SCAN single point with band energies (16 atoms, 96 k-points, bands at 4 k-points): 7 s on 4 vCPUs (AMD EPYC).", "Our DFT code, r²SCAN DFPT Γ-point phonons, permittivity and Born charges with their ground state (16 atoms, 72 k-points, further k-points of its own for the field's response): 84 s on 16 vCPUs (Intel Xeon).", "pydefect, finite-size charge corrections, 104 runs: 2 to 11 s each on 4 vCPUs (AMD EPYC), summing to 4.4 min.", "Its runs, timed or not, include those on the perfect crystal, and the semilocal search for the defect's structures."]}}